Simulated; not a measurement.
{"material": "Ta(110) on Pt-ended PtCoO₂(0001) (delafossite structure)", "family": "metal films on ceramics with which they would react", "design": {"metal": "Ta(110)", "substrate": "PtCoO2(0001):Pt"}, "interface": "Ta(110) on Pt-ended PtCoO₂(0001) (delafossite structure)", "metal_structure": "bcc", "model": "A clean film on a clean face, at 0 K. It is strained to a common cell with at least six of its atoms to a layer, and never to a smaller one or a multiple of that, even where the two lattices match, so it usually meets the face at many different sites. The work of adhesion is the work to part them, or twice the metal's surface energy if that is less. The contact angle follows from it by the Young–Dupré equation.", "method": "r²SCAN+rVV10 with PAW at 450 eV, in the DFT code. The learned potential PET-MAD searched for the face's reconstruction and the film's placing, and DFT relaxed the lowest that it found, with the ceramic's lower half held and the film's outer layers rigid. There is no dipole correction. Each material's crystal and surface energy, and an insulator's band edges, were calculated once beforehand, and aren't among this design's timed runs.", "check_against_measurements": {"summary": "This method failed its check. On 45 pairs that would react, changes in the work of adhesion were 1.3 J/m² from those of liquid drops, mostly read at second hand, where 0.45 was allowed and predicting none gives 0.94. Under half of the large changes had the right sign. The drops' works were divided by 0.78, for temperature. A real drop lies on the products of its reaction, while this film lies on the unreacted crystal. The angle was not scored, and the height and any barrier are unchecked.", "properties": {}}, "warnings": ["This face's ending names its highest atoms, or an ionic crystal's highest cation, which needn't make up its whole outer plane."], "caution": "Some of these results are doubtful; see the notes after them.", "work_of_adhesion_J_per_m2": 5.72, "work_to_part_J_per_m2": 7.51, "work_to_part_before_sides_relax_J_per_m2": 7.84, "work_to_part_by_PET_MAD_J_per_m2": 6.44, "given_back_as_sides_relax_J_per_m2": {"film": 0.09, "ceramic": 0.24}, "contact_angle_degrees": 0, "metal_surface_energy_J_per_m2": 2.86, "ceramic_surface_energy_mean_of_both_faces_J_per_m2": 2.87, "first_layer_above_highest_ceramic_atom_angstrom": 2.18, "first_layer_to_nearest_ceramic_atom": {"Ta–Pt": {"least_angstrom": 2.47, "mean_angstrom": 2.58, "film_atoms": 11, "film_atoms_near_the_least": 11, "near_means_within_angstrom": 0.35}, "Ta–O": {"least_angstrom": 4.51, "mean_angstrom": 4.57, "film_atoms": 11, "film_atoms_near_the_least": 11, "near_means_within_angstrom": 0.35}, "Ta–Co": {"least_angstrom": 5.36, "mean_angstrom": 5.47, "film_atoms": 11, "film_atoms_near_the_least": 11, "near_means_within_angstrom": 0.35}}, "in_the_top_angstrom_of_a_cell_of_the_bare_face": "1 Pt", "area_angstrom2": 82.1, "film_principal_strains": [0.0183, -0.0451], "angle_as_laid_between_film_shortest_in_plane_bond_and_face_shortest_repeat_degrees": 13.9, "k_mesh": [3, 3, 1], "crystals": ["PtCoO₂ is indexed in R-3m, with a = 2.811 Å, c = 17.763 Å, as DFT relaxed it. It started from the Materials Project's entry mp-19210, which PET-MAD relaxed first."], "structure_relaxed_by_PET_MAD": {"cell_angstrom": [[-8.434, 0.0, 0.0], [0.0, -9.739, 0.0], [0.0, 0.0, 30.373]], "elements": ["Pt", "Pt", "Pt", "Pt", "Pt", "Pt", "Pt", "Pt", "Pt", "Pt", "Pt", "Pt", "O", "O", "O", "O", "O", "O", "O", "O", "O", "O", "O", "O", "Co", "Co", "Co", "Co", "Co", "Co", "Co", "Co", "Co", "Co", "Co", "Co", "O", "O", "O", "O", "O", "O", "O", "O", "O", "O", "O", "O", "Pt", "Pt", "Pt", "Pt", "Pt", "Pt", "Pt", "Pt", "Pt", "Pt", "Pt", "Pt", "O", "O", "O", "O", "O", "O", "O", "O", "O", "O", "O", "O", "Co", "Co", "Co", "Co", "Co", "Co", "Co", "Co", "Co", "Co", "Co", "Co", "O", "O", "O", "O", "O", "O", "O", "O", "O", "O", "O", "O", "Ta", "Ta", "Ta", "Ta", "Ta", "Ta", "Ta", "Ta", "Ta", "Ta", "Ta", "Ta", "Ta", "Ta", "Ta", "Ta", "Ta", "Ta", "Ta", "Ta", "Ta", "Ta", "Ta", "Ta", "Ta", "Ta", "Ta", "Ta", "Ta", "Ta", "Ta", "Ta", "Ta", "Ta", "Ta", "Ta", "Ta", "Ta", "Ta", "Ta", "Ta", "Ta", "Ta", "Ta"], "positions_angstrom": [[-5.372, -3.233, 15.522], [-4.281, -0.643, 15.437], [-5.871, -8.107, 15.523], [-4.149, -5.652, 15.564], [-2.635, -3.147, 15.47], [-1.418, -0.821, 15.453], [-2.924, -8.09, 15.529], [-1.4, -5.697, 15.485], [-8.323, -3.27, 15.529], [-6.975, -0.969, 15.436], [-8.606, -8.251, 15.468], [-7.092, -5.697, 15.563], [-5.602, -3.244, 13.314], [-4.219, -0.805, 13.269], [-5.642, -8.112, 13.312], [-4.213, -5.679, 13.334], [-2.797, -3.24, 13.29], [-1.408, -0.81, 13.277], [-2.824, -8.113, 13.31], [-1.405, -5.682, 13.3], [-8.421, -3.247, 13.309], [-7.03, -0.81, 13.268], [-8.451, -8.121, 13.29], [-7.03, -5.677, 13.332], [-7.02, -2.438, 12.343], [-5.627, 0.008, 12.332], [-7.036, -7.297, 12.354], [-5.62, -4.87, 12.367], [-4.212, -2.434, 12.339], [-2.815, 0.006, 12.334], [-4.227, -7.298, 12.361], [-2.812, -4.87, 12.352], [-1.398, -2.436, 12.337], [-8.438, 0.002, 12.328], [-1.415, -7.3, 12.344], [-8.431, -4.87, 12.354], [-7.02, -4.065, 11.384], [-5.618, -1.622, 11.373], [-7.033, -8.915, 11.373], [-5.628, -6.487, 11.388], [-4.217, -4.062, 11.382], [-2.805, -1.621, 11.371], [-4.22, -8.913, 11.376], [-2.822, -6.49, 11.383], [-1.402, -4.063, 11.378], [0.01, -1.628, 11.372], [-1.41, -8.921, 11.372], [-0.005, -6.489, 11.38], [-7.028, -4.058, 9.377], [-5.623, -1.623, 9.377], [-7.028, -8.927, 9.377], [-5.623, -6.492, 9.377], [-4.217, -4.058, 9.377], [-2.811, -1.623, 9.377], [-4.217, -8.927, 9.377], [-2.811, -6.492, 9.377], [-1.406, -4.058, 9.377], [0.0, -1.623, 9.377], [-1.406, -8.927, 9.377], [0.0, -6.492, 9.377], [-7.025, -4.061, 7.394], [-5.619, -1.626, 7.394], [-7.025, -8.931, 7.394], [-5.619, -6.496, 7.394], [-4.214, -4.061, 7.394], [-2.808, -1.626, 7.394], [-4.214, -8.931, 7.394], [-2.808, -6.496, 7.394], [-1.402, -4.061, 7.394], [-8.431, -1.626, 7.394], [-1.402, -8.931, 7.394], [-8.431, -6.496, 7.394], [-5.619, -3.25, 6.388], [-4.213, -0.816, 6.388], [-5.619, -8.12, 6.388], [-4.213, -5.685, 6.388], [-2.807, -3.25, 6.388], [-1.402, -0.816, 6.388], [-2.807, -8.12, 6.388], [-1.402, -5.685, 6.388], [-8.43, -3.25, 6.388], [-7.024, -0.816, 6.388], [-8.43, -8.12, 6.388], [-7.024, -5.685, 6.388], [-7.024, -2.439, 5.5], [-5.619, -0.004, 5.5], [-7.024, -7.308, 5.5], [-5.619, -4.874, 5.5], [-4.213, -2.439, 5.5], [-2.807, -0.004, 5.5], [-4.213, -7.308, 5.5], [-2.807, -4.874, 5.5], [-1.402, -2.439, 5.5], [-8.43, -0.004, 5.5], [-1.402, -7.308, 5.5], [-8.43, -4.874, 5.5], [-9.546, -11.932, 17.698], [-11.891, -13.717, 17.728], [-10.148, -9.182, 17.692], [-12.5, -11.112, 17.781], [-14.982, -12.678, 17.743], [-8.688, -14.577, 17.712], [-11.009, -6.532, 17.711], [-13.144, -8.433, 17.748], [-7.191, -9.996, 17.784], [-14.062, -5.688, 17.76], [-7.809, -7.388, 17.723], [-7.971, -12.315, 20.126], [-10.253, -14.118, 20.102], [-8.709, -9.657, 20.134], [-10.992, -11.473, 20.135], [-13.34, -13.222, 20.12], [-7.176, -5.239, 20.115], [-9.446, -7.01, 20.1], [-11.727, -8.814, 20.125], [-14.066, -10.563, 20.109], [-12.524, -6.15, 20.115], [-14.795, -7.905, 20.118], [-9.469, -11.894, 22.543], [-11.769, -13.665, 22.543], [-10.235, -9.238, 22.543], [-12.536, -11.009, 22.543], [-14.836, -12.78, 22.543], [-8.702, -14.55, 22.543], [-11.002, -6.582, 22.543], [-13.302, -8.353, 22.543], [-7.168, -10.124, 22.543], [-14.069, -5.697, 22.543], [-7.935, -7.468, 22.543], [-7.935, -12.337, 24.873], [-10.235, -14.108, 24.873], [-8.702, -9.681, 24.873], [-11.002, -11.452, 24.873], [-13.302, -13.222, 24.873], [-7.168, -5.254, 24.873], [-9.469, -7.025, 24.873], [-11.769, -8.796, 24.873], [-14.069, -10.566, 24.873], [-12.536, -6.14, 24.873], [-14.836, -7.91, 24.873]]}, "structure_relaxed_by_DFT": {"cell_angstrom": [[-8.434, 0.0, 0.0], [0.0, -9.739, 0.0], [0.0, 0.0, 30.373]], "elements": ["Pt", "Pt", "Pt", "Pt", "Pt", "Pt", "Pt", "Pt", "Pt", "Pt", "Pt", "Pt", "O", "O", "O", "O", "O", "O", "O", "O", "O", "O", "O", "O", "Co", "Co", "Co", "Co", "Co", "Co", "Co", "Co", "Co", "Co", "Co", "Co", "O", "O", "O", "O", "O", "O", "O", "O", "O", "O", "O", "O", "Pt", "Pt", "Pt", "Pt", "Pt", "Pt", "Pt", "Pt", "Pt", "Pt", "Pt", "Pt", "O", "O", "O", "O", "O", "O", "O", "O", "O", "O", "O", "O", "Co", "Co", "Co", "Co", "Co", "Co", "Co", "Co", "Co", "Co", "Co", "Co", "O", "O", "O", "O", "O", "O", "O", "O", "O", "O", "O", "O", "Ta", "Ta", "Ta", "Ta", "Ta", "Ta", "Ta", "Ta", "Ta", "Ta", "Ta", "Ta", "Ta", "Ta", "Ta", "Ta", "Ta", "Ta", "Ta", "Ta", "Ta", "Ta", "Ta", "Ta", "Ta", "Ta", "Ta", "Ta", "Ta", "Ta", "Ta", "Ta", "Ta", "Ta", "Ta", "Ta", "Ta", "Ta", "Ta", "Ta", "Ta", "Ta", "Ta", "Ta"], "positions_angstrom": [[-5.343, -3.241, 15.526], [-4.287, -0.578, 15.427], [-5.901, -8.111, 15.528], [-4.16, -5.666, 15.546], [-2.64, -3.132, 15.48], [-1.419, -0.821, 15.454], [-2.907, -8.069, 15.517], [-1.402, -5.694, 15.49], [-8.345, -3.299, 15.516], [-6.973, -1.048, 15.427], [-8.605, -8.264, 15.477], [-7.085, -5.691, 15.546], [-5.604, -3.248, 13.325], [-4.218, -0.806, 13.276], [-5.644, -8.115, 13.325], [-4.216, -5.683, 13.34], [-2.802, -3.243, 13.306], [-1.406, -0.81, 13.287], [-2.823, -8.115, 13.32], [-1.409, -5.683, 13.311], [-8.424, -3.249, 13.318], [-7.032, -0.81, 13.275], [-8.451, -8.123, 13.305], [-7.031, -5.679, 13.339], [-7.021, -2.44, 12.346], [-5.628, 0.006, 12.336], [-7.036, -7.3, 12.358], [-5.621, -4.871, 12.368], [-4.213, -2.436, 12.343], [-2.815, 0.003, 12.338], [-4.227, -7.301, 12.365], [-2.813, -4.871, 12.357], [-1.4, -2.437, 12.342], [-8.437, 0.001, 12.333], [-1.414, -7.302, 12.35], [-8.433, -4.872, 12.357], [-7.023, -4.067, 11.384], [-5.621, -1.625, 11.372], [-7.033, -8.915, 11.374], [-5.628, -6.491, 11.388], [-4.22, -4.064, 11.383], [-2.806, -1.624, 11.371], [-4.221, -8.916, 11.377], [-2.823, -6.491, 11.384], [-1.405, -4.063, 11.379], [0.007, -1.63, 11.372], [-1.41, -8.92, 11.374], [-0.006, -6.49, 11.381], [-7.028, -4.058, 9.377], [-5.623, -1.623, 9.377], [-7.028, -8.927, 9.377], [-5.623, -6.492, 9.377], [-4.217, -4.058, 9.377], [-2.811, -1.623, 9.377], [-4.217, -8.927, 9.377], [-2.811, -6.492, 9.377], [-1.406, -4.058, 9.377], [0.0, -1.623, 9.377], [-1.406, -8.927, 9.377], [0.0, -6.492, 9.377], [-7.025, -4.061, 7.394], [-5.619, -1.626, 7.394], [-7.025, -8.931, 7.394], [-5.619, -6.496, 7.394], [-4.214, -4.061, 7.394], [-2.808, -1.626, 7.394], [-4.214, -8.931, 7.394], [-2.808, -6.496, 7.394], [-1.402, -4.061, 7.394], [-8.431, -1.626, 7.394], [-1.402, -8.931, 7.394], [-8.431, -6.496, 7.394], [-5.619, -3.25, 6.388], [-4.213, -0.816, 6.388], [-5.619, -8.12, 6.388], [-4.213, -5.685, 6.388], [-2.807, -3.25, 6.388], [-1.402, -0.816, 6.388], [-2.807, -8.12, 6.388], [-1.402, -5.685, 6.388], [-8.43, -3.25, 6.388], [-7.024, -0.816, 6.388], [-8.43, -8.12, 6.388], [-7.024, -5.685, 6.388], [-7.024, -2.439, 5.5], [-5.619, -0.004, 5.5], [-7.024, -7.308, 5.5], [-5.619, -4.874, 5.5], [-4.213, -2.439, 5.5], [-2.807, -0.004, 5.5], [-4.213, -7.308, 5.5], [-2.807, -4.874, 5.5], [-1.402, -2.439, 5.5], [-8.43, -0.004, 5.5], [-1.402, -7.308, 5.5], [-8.43, -4.874, 5.5], [-9.54, -11.931, 17.691], [-11.873, -13.728, 17.747], [-10.156, -9.18, 17.691], [-12.517, -11.128, 17.748], [-14.984, -12.685, 17.727], [-8.686, -14.584, 17.73], [-11.009, -6.52, 17.729], [-13.142, -8.425, 17.733], [-7.18, -9.976, 17.749], [-14.063, -5.69, 17.748], [-7.829, -7.375, 17.74], [-7.966, -12.305, 20.106], [-10.252, -14.11, 20.105], [-8.706, -9.653, 20.106], [-10.991, -11.46, 20.106], [-13.352, -13.212, 20.108], [-7.165, -5.236, 20.107], [-9.445, -7.003, 20.105], [-11.73, -8.809, 20.107], [-14.066, -10.556, 20.083], [-12.532, -6.14, 20.107], [-14.781, -7.901, 20.108], [-9.466, -11.888, 22.459], [-11.766, -13.658, 22.459], [-10.233, -9.232, 22.459], [-12.533, -11.002, 22.459], [-14.833, -12.773, 22.459], [-8.699, -14.544, 22.459], [-10.999, -6.576, 22.459], [-13.3, -8.346, 22.459], [-7.166, -10.117, 22.459], [-14.066, -5.69, 22.459], [-7.932, -7.461, 22.459], [-7.932, -12.33, 24.789], [-10.233, -14.101, 24.789], [-8.699, -9.674, 24.789], [-10.999, -11.445, 24.789], [-13.3, -13.216, 24.789], [-7.166, -5.248, 24.789], [-9.466, -7.018, 24.789], [-11.766, -8.789, 24.789], [-14.066, -10.56, 24.789], [-12.533, -6.133, 24.789], [-14.833, -7.904, 24.789]]}, "work_of_adhesion_is_capped": "The calculated work to part is larger than the metal's own work of cohesion, so the work of adhesion is the latter. The work to part is the interface's, and a margin of under about 0.1 J/m² doesn't settle which would break first.", "notes_on_the_results": {"known_limit": "There is no Hubbard U, and no spin unless the metal is a magnet, so the oxide's metal ions at the cut face may be poorly described. ", "warnings": ["By PET-MAD's energies of known phases, these two would react, by 1.00 eV an atom. This is their contact before any new phase has grown."]}, "run_times": ["search of a film's placings with PET-MAD (140 atoms): 53 s on 16 vCPUs (AMD EPYC).", "r²SCAN+rVV10 relaxation of a slab, 5 runs (44 to 140 atoms): 47 to 782 s each on 16 vCPUs (AMD EPYC, Intel Xeon)."]}